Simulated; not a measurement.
{"formula": "Sr2Au7Sn", "space_group": "P-4m2", "property": "Mössbauer parameters", "of": {"nucleus": "197Au"}, "method": {"name": "r²SCAN", "program": "dft", "known_error": "Those of linear gold(I) were 11 to 38% too small, and those of square-planar gold(III) up to 1.9 mm/s off, most of all where the measured one is near zero."}, "notes": ["Spin–orbit coupling is left out, which can move the gradients at and beside Au and Sn. In our tests it moved some heavy elements' by next to nothing, and Bi's in Bi₂Se₃ by over half.", "The line was fitted to shifts from −1.47 to +2.45 mm/s, so one outside that range may be further off."], "structure": {"cell": {"a": 4.266, "c": 12.723}, "sites": [["Sr", "2g", 0, 0.5, 0.237], ["Au", "1a", 0, 0, 0], ["Au", "1b", 0.5, 0.5, 0], ["Au", "1c", 0.5, 0.5, 0.5], ["Au", "2g", 0, 0.5, 0.6483], ["Au", "2g", 0, 0.5, 0.8575], ["Sn", "1d", 0, 0, 0.5]], "relaxed_in": "r²SCAN", "starting_structure": "a calculated one from the Alexandria database"}, "values": {"sites": {"Au1": {"isomer_shift_mm_per_s": null, "quadrupole_splitting_mm_per_s": 1.16, "Vzz_1e21_V_per_m2": 10.9, "asymmetry": 0, "Vzz_axis": "along c"}, "Au2": {"isomer_shift_mm_per_s": null, "quadrupole_splitting_mm_per_s": 1.07, "Vzz_1e21_V_per_m2": 10.0, "asymmetry": 0, "Vzz_axis": "along c"}, "Au3": {"isomer_shift_mm_per_s": null, "quadrupole_splitting_mm_per_s": 0.0, "Vzz_1e21_V_per_m2": 0.034, "asymmetry": 0, "Vzz_axis": "along c"}, "Au4": {"isomer_shift_mm_per_s": null, "quadrupole_splitting_mm_per_s": -2.95, "Vzz_1e21_V_per_m2": -27.5, "asymmetry": 0.27, "Vzz_axis": "along c (towards a neighbouring Au)"}, "Au5": {"isomer_shift_mm_per_s": null, "quadrupole_splitting_mm_per_s": -2.97, "Vzz_1e21_V_per_m2": -28.0, "asymmetry": 0.01, "Vzz_axis": "along c (towards a neighbouring Au)"}}}, "ground_state": {"method": "r²SCAN", "program": "dft", "energy_above_hull_meV_per_atom": 40, "magnetic_order": "none"}, "notes_on_the_results": {"notes": ["The parameters are for atoms at rest. Velocities are for the γ ray of 77.3 keV. The splitting has the sign of eQVzz, for the ground level's tabulated quadrupole moment Q of +547 mb (Stone, IAEA, INDC(NDS)-0833, 2021). A site's number counts its element's sites in the structure's order.", "At Au1 the isomer shift comes out as +1.69 mm/s.", "At Au2 the isomer shift comes out as +1.50 mm/s.", "At Au3 the isomer shift comes out as +2.06 mm/s.", "At Au4 the isomer shift comes out as +3.40 mm/s.", "At Au5 the isomer shift comes out as +3.98 mm/s.", "By Löwdin's projections in the DFT code, Au1's d orbitals hold 9.77 electrons, and dxy + dx²−y² − (dxz + dyz)/2 − dz² is 0.00, with z along the axis of Vzz; Au4's d orbitals hold 9.70 electrons, and dxy + dx²−y² − (dxz + dyz)/2 − dz² is +0.02, with z along the axis of Vzz; Au5's d orbitals hold 9.72 electrons, and dxy + dx²−y² − (dxz + dyz)/2 − dz² is +0.03, with z along the axis of Vzz. These counts move charge from anions to cations, so they compare only between sites with like neighbours, and to about 0.03 electron. A positive imbalance makes Vzz more positive, but uneven p orbitals, which aren't counted, often outweigh it.", "The isomer shift is against a source in Pt, from the density at the nucleus by a straight line that is fitted to the measured shifts of 12 sites. It misses those by nearly a fifth of their range, so the shift isn't given as a value."]}, "run_times": {"this_property": ["r²SCAN single point with electric field gradients (10 atoms, 1,800 k-points): 2.2 min on 4 vCPUs (Intel Xeon).", "r²SCAN single point with electric field gradients on a coarser k-mesh as a check (10 atoms, 864 k-points): 2.2 min on 4 vCPUs (Intel Xeon).", "r²SCAN single point (10 atoms, 384 k-points): 45 s on 4 vCPUs (AMD EPYC).", "Together these used 20 vCPU-minutes."]}}